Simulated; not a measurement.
{"formula": "VPd4Al", "space_group": "P4/mmm", "property": "magnetocrystalline anisotropy and orbital moments", "method": {"name": "r²SCAN with spin–orbit coupling, in the projected form, by second variation, summed by tetrahedra", "program": "dft", "known_error": "On 20 ferromagnetic metals in our tests, given their measured structures and orders, it had the measured easy direction for 16 and the anisotropy constant within a factor of two for 10, but another order can reverse its sign. r²SCAN has no unique form for spins that can tilt. On 60 random magnets with small cells, in the DFT code but with smearing, older PAW data and coarser k-meshes, the spin–orbit part in its multicollinear form, which we trust less, differed from the projected form's by a median of 21%, and had the other sign for 6. In the projected form, second variation came within 10% of self-consistent runs for 56 of the 58 of those that had both."}, "notes": ["In the calculated order, spins are opposed in half of the V–V pairs at 2.82 Å and in all at 3.99 Å. The real crystal's pattern can be another.", "The anisotropy is for 0 K, and includes the dipolar energy. We haven't tested the orbital moments against measurements.", "The remaining notes are on the crystal's structure and ground state.", "r²SCAN can give a metal moments that are too large, or that the real one lacks, and can choose the wrong order."], "caution": "The crystal's structure or ground state is in some doubt; see the notes after the results.", "values": {"anisotropy_constant_MJ_per_m3": 0.28, "anisotropy_energy_meV_per_magnetic_atom": 0.15, "easy_axis": "b", "hard_axis": "a", "direction_is_clear_of_the_k_point_error": true, "orbital_moments_μB": {"spins along b": {"V": 0.019}, "spins along c": {"V": -0.007}}}, "structure": {"cell": {"a": 2.822, "c": 10.916}, "sites": [["V", "1a", 0, 0, 0], ["Pd", "2g", 0, 0, 0.3521], ["Pd", "2h", 0.5, 0.5, 0.1633], ["Al", "1d", 0.5, 0.5, 0.5]], "relaxed_in": "r²SCAN", "starting_structure": "a calculated one from the Alexandria database"}, "ground_state": {"method": "r²SCAN", "program": "dft", "energy_above_hull_meV_per_atom": 47, "magnetic_order": "antiferromagnetic"}, "notes_on_the_results": {"notes": ["Spin–orbit coupling is added to the collinear state by second variation. In r²SCAN the spin moments within atomic spheres are V ±1.73 μB.", "The easiest direction is b. Spins along c cost 0.151 meV per magnetic atom more, and along a, the hardest, 0.398. The barrier between the first two is K = 0.278 MJ/m³, to within about 0.053 from the k-points and how they are summed. The order has less symmetry than the crystal, and this is for the domain whose spins are reversed by the shortest step along b and kept by that along a.", "In meV per magnetic atom, the energy along c less that along b is made of +0.125 from spin–orbit coupling in second variation with smearing, +0.057 from removing the smearing and −0.031 from the dipolar fields between the atoms (without a sample's shape). Half the change in each element's spin–orbit energy is V −0.090, Pd +0.199, Al −0.002. That splits what two elements cause together equally between them, and would add up to the first part if second order were exact.", "Orbital moments are means over a site's atoms, projected on orthogonalised (Löwdin) atomic orbitals, in second variation, and positive where parallel to the atom's spin.", "The dipolar part is summed over the spin density of the run without spin–orbit coupling. It leaves out each atom's field on itself, taking an atom to be all the points that lie nearest to it.", "In its projected form, r²SCAN sees the spin density only along the direction that is being tested, so a tilt of the spins away from that direction has no exchange field.", "The finest k-mesh has 2,808 points. The directions' energies are summed on it by tetrahedra, which have no smearing but converge more slowly with the k-mesh. The density, the spin and orbital moments and the elements' shares have a Gaussian smearing of 0.1 eV. The PAW data and the cutoff, of 429 eV, are the defaults of the DFT code.", "The remaining notes are on the crystal's structure and ground state.", "In its magnetic order, a distortion strains the crystal by up to 0.3%, which is averaged out in the structure that is given."]}, "run_times": {"this_property": ["r²SCAN single point (12 atoms, 351 k-points, spin-polarised): 20 s on 8 vCPUs (Intel Xeon).", "NumPy and SciPy, dipolar sum over the spin density: 4 s on 8 vCPUs (Intel Xeon).", "r²SCAN single point with force-theorem magnetic anisotropy, continued from the converged state (12 atoms, 351 k-points, 2,808-point k-mesh for the non-self-consistent bands, spin-polarised): 3.6 min on 8 vCPUs (Intel Xeon).", "Together these used 32 vCPU-minutes."]}}